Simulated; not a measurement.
{"material": "amorphous Al₇₁Si₂₉ oxynitride with 18% N", "family": "silicate glasses and oxynitrides", "design": {"base": "Al", "second": "Si", "second_percent": 29, "third": null, "third_percent": 0, "fourth": null, "fourth_percent": 0, "nitrogen": 18}, "nominal_atomic_percent": {"Al": 28.3, "N": 10.83, "O": 49.32, "Si": 11.56}, "method": "One cell of this glass, which learned potentials quenched from the melt and DFT then relaxed. One cell's values scatter about the glass's. Springs kept the hot anions from pairing. So fast a quench leaves more disorder than a real glass has, and the composition may really crystallise or unmix. VASP then calculated the cells in r²SCAN+rVV10 at one k-point, without spin. A cell counts as relaxed if no force is over 0.15 eV/Å. A learned potential proposes how the ions follow a strain or a field, and directions in which it slides are pinned. That can leave one cell's modulus a fifth too high. The moduli are Voigt's averages, an upper bound. Neighbours are counted within 1.32 times the cation's usual distance to its three nearest anions, and their means are over the cations. The mean bond length averages each kind of bond's median. The formation energy is from the elements' crystals and molecules, whose runs had their own cutoff and k-meshes, with no correction. The electrons' responses are plain r²SCAN's. The spectrum is of independent electrons on a finer mesh, with the empty bands raised by HSE06's shift. Tauc's line is fitted where α is 30,000 to 200,000 per cm, and no gap is given where it ends well below the cells' lowest transitions. The index is at 633 nm, from ε∞ in a finite field, with that spectrum's dispersion.", "check_against_measurements": {"summary": "Against measurements on dense films and bulk glasses of oxides and oxynitrides, this method's mean error, and its root-mean-square error in a change, were: density 1% low and 5% (45 cases); Young's modulus 18% low and 21% (29 cases); index 1% high and 3% (34 cases); dielectric constant κ 3% low and 37% (76 cases); Tauc gap 13% low and 23% (31 cases, and 1 with no value). Over amorphous materials of all sorts, they were 1% high and 2% for 50 bond lengths, and 1% high and 13% for 53 coordination numbers. No formation energy or thermal conductivity was compared.", "properties": {"density": {"bar": "met", "least_change_taken_as_resolved": "12%"}, "Young's modulus": {"bar": "missed, with an error in a change of 21% (23% among films), against a bar of 11% and 64% for predicting no change", "least_change_taken_as_resolved": "26%"}, "refractive index": {"bar": "missed, with an error in a change of 4.1% among films, against a bar of 3.5% and 19% for predicting no change", "least_change_taken_as_resolved": "7%"}, "dielectric constant κ": {"bar": "missed, with an error in a change of 37% (45% among films), against a bar of 15% and 90% for predicting no change", "least_change_taken_as_resolved": "57%"}, "Tauc gap": {"bar": "missed, with an error in a change of 23%, against a bar of 9% and 39% for predicting no change", "least_change_taken_as_resolved": "26%"}, "mean bond length": {"bar": "missed, with an error in a change of 2.7% among films, against a bar of 2% and 22% for predicting no change", "least_change_taken_as_resolved": "4%"}, "mean coordination number": {"bar": "missed, with an error in a change of 13% (15% among films), against a bar of 10% and 69% for predicting no change", "least_change_taken_as_resolved": "17%"}}}, "atoms_in_the_cell": {"Al": 29, "N": 11, "O": 49, "Si": 11}, "density_g_per_cm3": 2.929, "youngs_modulus_gpa": 147.039, "mean_coordination": 4.525, "mean_bond_length_angstrom": 1.806, "formation_energy_ev_per_atom": -2.729, "static_dielectric_constant": 7.57, "refractive_index": 1.692, "tauc_gap_ev": 5.564, "bulk_modulus_gpa": 96.603, "shear_modulus_gpa": 58.989, "electronic_dielectric_constant": 2.813, "hse06_gap_between_levels_at_gamma_ev": 4.213, "failures": [], "structure_from_the_learned_potential": {"cubic_cell_side_angstrom": 10.487, "positions_angstrom": {"Al": [[2.3, 6.52, 10.363], [0.852, 3.664, 1.0], [4.018, 8.3, 8.862], [4.655, 1.581, 0.275], [8.895, 4.859, 9.151], [8.808, 9.588, 0.698], [3.605, 2.162, 3.348], [6.4, 1.538, 5.199], [1.695, 7.391, 5.058], [10.119, 4.023, 3.446], [6.626, 0.642, 2.614], [1.911, 6.092, 2.64], [6.113, 9.722, 10.13], [1.033, 7.442, 7.989], [8.291, 7.719, 8.709], [7.479, 5.652, 4.091], [9.949, 5.186, 5.899], [2.523, 1.414, 8.257], [0.187, 8.87, 2.74], [5.888, 3.196, 2.573], [9.491, 1.702, 1.971], [10.35, 0.024, 8.581], [1.43, 9.484, 10.331], [1.156, 2.201, 4.745], [9.794, 6.739, 0.541], [7.972, 4.0, 1.195], [5.892, 5.505, 8.76], [9.375, 0.403, 4.432], [2.568, 4.455, 5.25]], "N": [[6.636, 0.958, 9.238], [3.534, 6.215, 1.382], [2.284, 8.152, 9.428], [5.377, 1.726, 3.601], [1.554, 9.657, 1.611], [2.567, 3.98, 0.134], [9.22, 8.024, 1.694], [0.171, 6.887, 6.27], [2.045, 5.725, 8.614], [0.381, 9.279, 7.266], [9.165, 5.173, 4.302]], "O": [[7.607, 0.564, 4.315], [6.686, 5.285, 5.602], [5.466, 0.985, 6.561], [5.254, 3.17, 0.736], [7.356, 9.572, 2.08], [2.614, 0.45, 6.842], [1.47, 0.491, 9.304], [8.627, 5.463, 0.411], [5.072, 9.644, 8.489], [4.14, 1.469, 8.999], [0.381, 0.814, 5.575], [5.266, 5.445, 10.45], [0.981, 7.429, 3.364], [5.553, 0.259, 1.009], [6.904, 4.644, 2.58], [2.033, 1.187, 3.448], [3.291, 1.456, 1.429], [2.573, 5.954, 4.357], [7.645, 8.867, 9.925], [8.828, 4.579, 7.271], [4.618, 6.683, 8.194], [7.434, 7.396, 3.877], [1.914, 9.147, 4.978], [9.618, 9.112, 4.786], [2.889, 2.824, 4.835], [1.23, 4.379, 2.648], [9.901, 6.922, 9.163], [7.481, 2.223, 2.066], [9.22, 1.306, 8.398], [9.599, 3.547, 1.72], [9.76, 0.04, 2.687], [1.922, 2.995, 8.025], [0.949, 6.32, 0.955], [8.072, 3.288, 9.911], [6.211, 4.071, 7.882], [7.409, 2.77, 5.867], [7.45, 6.206, 8.808], [8.365, 8.337, 7.104], [4.943, 8.194, 10.413], [2.659, 7.411, 6.768], [3.615, 4.817, 6.574], [0.8, 3.97, 5.46], [6.43, 7.171, 1.623], [10.023, 2.251, 3.792], [0.172, 4.112, 9.73], [4.074, 3.879, 2.618], [0.743, 1.852, 1.263], [10.153, 9.411, 9.975], [8.752, 0.911, 0.426]], "Si": [[9.718, 8.358, 6.231], [7.624, 7.984, 2.428], [3.266, 6.065, 7.441], [1.852, 0.778, 1.877], [1.718, 4.128, 9.117], [1.437, 10.112, 6.143], [8.129, 1.662, 9.536], [5.071, 6.861, 0.872], [7.231, 4.161, 6.613], [3.998, 4.399, 0.996], [5.43, 0.757, 8.106]]}}, "structure_relaxed_by_dft": {"cubic_cell_side_angstrom": 10.478, "positions_angstrom": {"Al": [[2.3, 6.507, 10.35], [0.843, 3.658, 0.995], [4.02, 8.296, 8.857], [4.641, 1.583, 0.28], [8.893, 4.859, 9.144], [8.807, 9.586, 0.708], [3.597, 2.157, 3.351], [6.391, 1.534, 5.185], [1.707, 7.384, 5.055], [10.106, 4.02, 3.437], [6.613, 0.64, 2.608], [1.906, 6.088, 2.638], [6.114, 9.715, 10.121], [1.033, 7.44, 7.98], [8.288, 7.719, 8.701], [7.459, 5.647, 4.084], [9.936, 5.185, 5.885], [2.531, 1.413, 8.255], [0.174, 8.86, 2.757], [5.881, 3.193, 2.573], [9.465, 1.707, 1.963], [10.357, 0.027, 8.581], [1.432, 9.463, 10.335], [1.149, 2.208, 4.754], [9.786, 6.731, 0.543], [7.959, 3.998, 1.189], [5.892, 5.499, 8.757], [9.366, 0.413, 4.418], [2.575, 4.448, 5.245]], "N": [[6.647, 0.946, 9.217], [3.523, 6.208, 1.392], [2.285, 8.138, 9.418], [5.37, 1.717, 3.595], [1.55, 9.636, 1.627], [2.56, 3.964, 0.132], [9.21, 8.01, 1.708], [0.173, 6.883, 6.26], [2.05, 5.715, 8.604], [0.388, 9.271, 7.259], [9.15, 5.177, 4.289]], "O": [[7.599, 0.563, 4.308], [6.661, 5.278, 5.594], [5.457, 0.985, 6.549], [5.25, 3.168, 0.741], [7.351, 9.568, 2.079], [2.614, 0.452, 6.837], [1.491, 0.477, 9.303], [8.615, 5.463, 0.411], [5.058, 9.645, 8.491], [4.145, 1.48, 8.996], [0.376, 0.811, 5.571], [5.258, 5.443, 10.44], [0.986, 7.423, 3.366], [5.55, 0.265, 1.002], [6.895, 4.642, 2.579], [2.013, 1.198, 3.448], [3.286, 1.45, 1.435], [2.585, 5.948, 4.352], [7.644, 8.855, 9.924], [8.813, 4.58, 7.259], [4.62, 6.68, 8.194], [7.408, 7.395, 3.887], [1.928, 9.14, 4.974], [9.628, 9.106, 4.765], [2.888, 2.813, 4.842], [1.226, 4.378, 2.641], [9.895, 6.913, 9.152], [7.479, 2.224, 2.063], [9.24, 1.318, 8.387], [9.586, 3.548, 1.718], [9.741, 0.041, 2.672], [1.913, 2.986, 8.013], [0.95, 6.317, 0.955], [8.068, 3.288, 9.898], [6.204, 4.06, 7.883], [7.405, 2.764, 5.858], [7.448, 6.204, 8.796], [8.362, 8.344, 7.096], [4.942, 8.188, 10.408], [2.656, 7.401, 6.756], [3.623, 4.809, 6.567], [0.8, 3.973, 5.444], [6.42, 7.161, 1.632], [10.009, 2.246, 3.789], [0.167, 4.119, 9.72], [4.068, 3.87, 2.621], [0.734, 1.849, 1.261], [10.149, 9.407, 9.973], [8.742, 0.912, 0.419]], "Si": [[9.712, 8.35, 6.218], [7.617, 7.979, 2.435], [3.273, 6.06, 7.433], [1.843, 0.77, 1.878], [1.717, 4.12, 9.107], [1.439, 10.103, 6.136], [8.13, 1.663, 9.516], [5.058, 6.858, 0.884], [7.22, 4.158, 6.608], [3.987, 4.394, 0.997], [5.434, 0.764, 8.098]]}}, "run_times": ["melt and quench on the learned potential PET-MAD-S 1.6 (with VASP's single points, to correct its pressure), 6 runs (100 to 103 atoms): 12,759 to 13,403 s each on 4 vCPUs (AMD EPYC).", "r²SCAN+rVV10 relaxation in VASP, 6 runs (100 to 103 atoms): 306 to 726 s each on 16 vCPUs (AMD EPYC).", "r²SCAN response to a field in VASP, 4 runs (100 to 103 atoms): 903 to 1,217 s each on 16 vCPUs (AMD EPYC).", "r²SCAN+rVV10 force constants in VASP, 4 runs (100 to 103 atoms): 422 to 652 s each on 16 vCPUs (AMD EPYC).", "r²SCAN+rVV10 elastic constants in VASP, 6 runs (100 to 103 atoms): 808 to 1,447 s each on 16 vCPUs (AMD EPYC).", "HSE06 levels in VASP, 4 runs (100 to 103 atoms): 109 to 168 s each on 16 vCPUs (AMD EPYC).", "r²SCAN optical spectrum in VASP, 4 runs (100 to 103 atoms): 365 to 742 s each on 16 vCPUs (AMD EPYC)."]}